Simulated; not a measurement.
{"material": "amorphous Ni₆₃W₂₀B₁₇", "nominal_atomic_percent": {"B": 17.0, "Ni": 63.0, "W": 20.0}, "how_its_cells_were_made": "The learned potential PET-MAD-S 1.6 cooled 6 melts of about 100 atoms (starting temperature 3700 to 4200 K) at 100 to 110 K/ps, with its pressure corrected to DFT's, to 45% of their starting temperature, and then to 300 K in a few ps. VASP, in r²SCAN at one k-point, without spin, then relaxed each glass's atoms and volume at 0 K. So fast a quench leaves more disorder than a real glass has, and the composition may really crystallise or unmix.", "cell": "Number 1 of 6. One cell's values scatter about the glass's.", "atoms_in_the_cell": {"B": 16, "Ni": 62, "W": 20}, "structure": {"method": "A learned potential's quench, relaxed in r²SCAN by VASP.", "cubic_cell_side_angstrom": 10.209, "positions_angstrom": {"B": [[7.9, 1.81, 1.36], [6.35, 1.17, 3.89], [2.99, 4.8, 2.1], [0.85, 8.09, 0.85], [1.33, 2.57, 7.36], [9.97, 4.86, 9.75], [3.98, 9.06, 4.38], [1.66, 0.92, 2.55], [7.49, 10.03, 6.46], [9.81, 3.09, 2.57], [0.82, 8.04, 3.69], [8.84, 7.8, 7.06], [7.76, 7.06, 9.72], [4.83, 2.8, 6.97], [6.42, 5.83, 6.26], [5.1, 6.46, 0.89]], "Ni": [[1.73, 5.19, 0.54], [4.61, 8.75, 0.91], [2.69, 5.86, 6.32], [0.11, 1.31, 8.48], [3.32, 6.7, 1.63], [2.37, 1.7, 9.32], [9.72, 1.06, 2.14], [1.63, 9.58, 8.12], [9.88, 4.74, 1.55], [9.04, 6.44, 3.14], [7.31, 0.23, 2.32], [8.22, 2.19, 3.62], [7.95, 5.04, 9.87], [4.93, 5.99, 7.59], [5.85, 9.76, 5.11], [1.03, 3.53, 9.17], [4.95, 0.03, 2.92], [6.09, 3.24, 3.92], [2.27, 3.31, 5.6], [1.07, 6.69, 2.24], [8.66, 0.42, 10.2], [1.39, 2.59, 1.38], [7.23, 7.94, 5.8], [3.23, 5.82, 3.92], [5.63, 4.6, 0.02], [9.4, 4.23, 4.23], [4.78, 2.37, 9.18], [2.46, 8.15, 10.02], [3.25, 1.65, 7.26], [6.99, 1.78, 5.74], [7.4, 8.19, 3.4], [0.83, 2.21, 3.9], [8.0, 1.3, 7.93], [7.13, 2.6, 9.81], [2.24, 8.23, 5.08], [4.7, 7.22, 5.45], [8.88, 3.55, 8.2], [3.48, 3.57, 0.58], [5.05, 4.95, 2.43], [7.67, 4.04, 5.89], [2.86, 0.58, 4.17], [7.58, 9.09, 8.38], [9.4, 6.16, 8.35], [7.23, 6.68, 7.83], [9.4, 6.81, 0.61], [7.52, 8.59, 0.71], [8.29, 0.01, 4.62], [5.79, 7.47, 9.54], [1.56, 6.03, 8.61], [5.49, 8.49, 7.37], [9.51, 8.16, 4.9], [8.79, 6.12, 5.89], [9.48, 9.73, 6.86], [1.38, 4.37, 3.13], [9.39, 2.75, 0.33], [0.58, 10.03, 3.96], [0.69, 7.51, 6.92], [6.94, 6.43, 1.5], [3.89, 9.94, 8.96], [3.7, 9.73, 6.32], [4.62, 1.8, 5.21], [3.74, 6.05, 9.64]], "W": [[5.58, 2.39, 1.59], [6.42, 3.97, 7.9], [5.64, 0.74, 7.54], [3.2, 7.74, 7.73], [3.23, 4.11, 8.06], [2.46, 8.93, 2.45], [7.62, 4.08, 2.0], [5.1, 7.65, 3.05], [1.02, 0.09, 0.4], [1.37, 0.64, 6.1], [4.75, 4.5, 5.5], [9.52, 2.2, 6.01], [3.52, 0.95, 1.1], [0.83, 6.08, 4.73], [9.45, 8.81, 2.19], [0.39, 4.6, 6.81], [9.86, 8.56, 9.17], [6.87, 5.72, 4.11], [3.47, 2.89, 3.25], [6.12, 0.23, 10.14]]}}, "density": {"method": "The volume that VASP's r²SCAN gave after the learned potential's quench.", "known_error": "Against 31 measured amorphous metals it was 3% high on average, and its root-mean-square error in a change was 9%.", "g_per_cm3": 11.7}, "resistivity": {"method": "Calculated by the Kubo–Greenwood formula, in r²SCAN without spin, by our plane-wave PAW DFT code, at 500 eV on a shifted 3×3×3 mesh. The formula's delta function is broadened to a half-width of 0.1 eV at 1/e of its height. The conductivity is averaged over the axes. The structure is VASP's relaxed one, with no thermal motion, so the temperature enters only by the Fermi function. Spin–orbit coupling, localisation beyond the cell, and a real sample's impurities, voids and surfaces are left out.", "known_error": "It narrowly missed our bar on 93 measured amorphous metals with under 40% of Mn, Fe and Co. It was about 10% low on average, and the root-mean-square error of the logarithm was 26% (32% among films), against 53% for one constant. By a split made afterwards, the 71 that are based on transition metals give 21% against 28%, with 83% of clearly different pairs in the right order, where our bar is 85%. All ten that measure over 300 µΩ cm came out at 0.4 to 0.7 of that. Only one of the 93 held nitrogen, and none was a boride or phosphide of an early transition metal.", "at_300_k_microohm_cm": 148.0, "at_other_broadenings_microohm_cm": {"0.05 eV": 147.0, "0.2 eV": 144.0, "0.4 eV": 141.0}, "notes_on_the_results": {"cautions": ["Among the checked alloys that were calculated at 100 to 200 µΩ cm, one constant did as well as this method (22%), so a small difference from another such alloy may not be real."]}}, "density_of_states": {"method": "Our sums over the same levels, in r²SCAN without spin, by our plane-wave PAW DFT code, each broadened by exp(−x²/s²) with s = 0.15 eV, and counting both spins.", "known_error": "It wasn't checked against measurements. A measured Sommerfeld coefficient is larger than the bare one, by the electrons' coupling to vibrations and spins.", "at_the_fermi_level_per_ev_and_atom": 0.73}, "run_times": ["r²SCAN ground state and Kubo–Greenwood sums in our DFT code (98 atoms): 157 s on 16 vCPUs (AMD EPYC)."]}